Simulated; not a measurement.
{"formula": "CaTa2O(P4O13)(P2O7)", "space_group": "C2/m", "property": "point defect", "of": {"defect": "Ta on Ca's site"}, "method": {"name": "r²SCAN supercell at one k-point, searched from several starting structures in PBEsol, relaxed in VASP, given its energies by single points in our DFT code, corrected for its size, and set against HSE06's band edges", "program": "VASP 6.6.1 for the supercells' structures, with our DFT code for their energies, our DFT code for the band edges and the permittivity, and pydefect 0.10.1 for the correction", "known_error": "This sort of defect wasn't checked systematically, but donors' levels deeper than 0.1 eV were 0.4 eV from measured ones on average, and anion vacancies' 0.6 eV; formation energies were 0.5 eV off for Schottky and Frenkel pairs, nearly all in halides, and a like calculation of neutral oxygen vacancies was 0.8 eV off. All those tests but the oxygen vacancies' had VASP's energies for the supercells, and not our DFT code's. The cells weren't relaxed again in our DFT code, which would usually change the energies only slightly. A capture's relaxation and emission peak are more sensitive to that."}, "notes": ["Charges from +3 to +1 were calculated, in a supercell of 120 atoms whose images lie 10.6 Å apart. There, at one mean-value k-point, away from Γ, VASP relaxed eleven defect structures with PBEsol, and then, with r²SCAN, the best at each charge that the defect held. A relaxation stops, often at its first step in the second functional, once it is predicted to gain under 4 meV more in the first or 8 meV in the second, and that gain is counted. One that runs out of steps may have up to 50 meV left. The size correction (after Kumagai and Oba) uses a static permittivity of 6.7 to 7.9 by axis.", "Where Ta has a partly filled d or f shell, its levels are less sure, since r²SCAN misplaces such a shell.", "The remaining notes are on the crystal's structure and ground state.", "In a wide-gap oxide of Ti, V, Nb, Ta, Mo or W, the gap in r²SCAN is typically 0 to 15% below the measured edge of absorption, by our tests."], "caution": "Some of these results are doubtful; see the notes after them.", "values": {"host_band_gap_eV": 4.82, "stable_charges": [3, 2, 1], "further_charges_may_be_stable": true, "transition_levels": [{"charges": "+3/+2", "above_valence_band_eV": 3.38, "below_conduction_band_eV": 1.44}, {"charges": "+2/+1", "above_valence_band_eV": null, "below_conduction_band_eV": null}], "formation_energy_with_fermi_level_at_valence_band_top_eV": {"+3": -9.3, "+2": -5.93, "+1": null}, "formation_energy_with_fermi_level_in_mid_gap_eV": -2.08, "growth_for_these_energies": {"favours_the_defect": "most", "chemical_potentials_from_elements_at_0_K_eV": {"Ta": -4.85, "Ca": -7.16}, "in_equilibrium_with": ["elemental P", "solid TaO(PO₄) from the Materials Project", "solid P₂O₅ from the Materials Project"]}, "opposite_growth": {"chemical_potentials_from_elements_at_0_K_eV": {"Ta": -9.29, "Ca": -8.11}, "in_equilibrium_with": ["O₂ gas at 1000 K and 1 bar", "solid CaP₂O₆"], "adds_to_formation_energy_eV": 3.49}, "unpaired_electrons": {"+3": 0, "+2": 1}, "capture_of_a_carrier": {"charge_before": 2, "captures": "hole", "zero_phonon_line_eV": 3.38, "relaxation_energy_eV": 0.94, "mean_phonon_energy_meV": 114, "huang_rhys_factor": 8.2, "classical_barrier_to_nonradiative_capture_eV": 1.58, "emission_peak_if_radiative_eV": 2.44, "emission_width_at_300_K_eV": 0.78}}, "structure": {"cell": {"a": 13.312, "b": 10.642, "c": 12.413, "beta": 96.08}, "sites": [["Ca", "4i", 0.2248, 0, 0.6334], ["Ta", "4g", 0, 0.2444, 0], ["Ta", "4i", 0.2867, 0, 0.3209], ["P", "4i", 0.1403, 0, 0.9088], ["P", "4i", 0.3434, 0, 0.043], ["P", "8j", 0.0597, 0.2644, 0.6027], ["P", "8j", 0.1108, 0.2399, 0.267], ["O", "4h", 0, 0.3321, 0.5], ["O", "4i", 0.1265, 0, 0.7896], ["O", "4i", 0.2595, 0, 0.9428], ["O", "4i", 0.2779, 0, 0.4601], ["O", "4i", 0.2974, 0, 0.1463], ["O", "8j", 0.0245, 0.1956, 0.3385], ["O", "8j", 0.0573, 0.2386, 0.1497], ["O", "8j", 0.0943, 0.3815, 0.9722], ["O", "8j", 0.0988, 0.1161, 0.9647], ["O", "8j", 0.1014, 0.3701, 0.6764], ["O", "8j", 0.1306, 0.1702, 0.5689], ["O", "8j", 0.1518, 0.364, 0.2991], ["O", "8j", 0.185, 0.1312, 0.2774]], "relaxed_in": "r²SCAN", "starting_structure": "a guess, made by putting other elements into another crystal's structure, and relaxing or resizing it with learned potentials"}, "ground_state": {"method": "r²SCAN", "program": "our DFT code", "energy_above_hull_meV_per_atom": 0, "magnetic_order": "none"}, "notes_on_the_results": {"notes": ["Aligned by the mean electrostatic potential, HSE06's valence-band top lies 0.81 eV below r²SCAN's, and its conduction-band bottom 0.31 eV above r²SCAN's, whose gap is 3.70 eV with the supercell's settings. These values leave out spin–orbit coupling, which narrows the ground state's gap by 0.04 eV. Unless it is said below, a deep level stays put while those edges move, so its depth changes by that edge's shift.", "The formation energies and levels are from single points in our DFT code with r²SCAN, at the same k-point, on the structures that VASP relaxed: the perfect cell's and the defect's at charges of +3 and +2. The elements' energies are our DFT code's too, as the chemical potentials are. The structures, the spins, the orbitals that decide which states count, the band masses and the relaxation that follows a capture are VASP's. So are r²SCAN's own gap and band edges above, and the energy by which the perfect crystal traps a carrier, which therefore compares only roughly with the energies here. Any other structure's energy is VASP's, plus the two codes' difference at the nearest of those charges.", "The level (+2/+1) isn't given: a further electron may well be held like the one before it, but this method can't show how deeply. It isn't known whether the defect can turn negative.", "At a charge of +3, it has 6 O at 1.89 to 2.19 Å, where Ca had 6 O at 2.28 to 2.45 Å. At a charge of +2, with one unpaired electron and 71% of the atoms' spin on one Ta, it has 6 O at 1.96 to 2.21 Å, where Ca had 6 O at 2.28 to 2.45 Å.", "At a charge of +2 the defect can capture a hole from the valence-band top, which frees 3.38 eV. The atoms then move, by 1.6 amu^½ Å in mass-weighted distance, and give 0.94 eV to phonons, so the emission peaks at 2.44 eV. Of that relaxation, 0.43 eV is the correction for the cell's size, mostly for the ions' polarisation beyond it. The motion and its forces are only those within the cell. By the forces that set off that motion, the phonons' mean energy is 114 meV, and so the Huang–Rhys factor is 8.2. That makes the band 0.77 eV wide at half its height in the cold, and 0.78 eV at 300 K. The two states' parabolas cross 1.6 eV up, which is the classical barrier to capture without light. Any error in HSE06's gap passes into these energies. Stiff modes rule the phonons' mean energy, so the Huang–Rhys factor is a lower bound. This isn't the light of a transition within Ta's own d or f shells, which wasn't calculated. The hole is taken from its band's edge, though by this method it first traps itself in this crystal, by 1.19 eV, which would lower the zero-phonon line by as much. In our tests in GaN, this method's emission peaks were 0.15 to 0.9 eV too low.", "These further numbers aren't settled. A state at a charge of +1 isn't counted, since some of the charge is in a band. If it is counted, then by r²SCAN's own states, at +3, +2 and +1, (+2/+1) lies 0.27 eV below the conduction-band bottom. A carrier in a wide orbital is counted from its band edge there, and moves with it from r²SCAN to HSE06. The energy of so spread an electron depends on the cell. At its one k-point, the perfect crystal's lowest empty level lies 0.10 eV above the conduction-band bottom.", "Whether a charge more negative than +1 is stable isn't known, since that turns on an energy that this method can't give.", "These numbers aren't settled, and are only for information. With the Fermi level at the valence-band top, the formation energy came out at −1.36 eV or less at a charge of +1 and 3.21 eV or less at 0. A bound isn't a run's energy, but that of the next charge with a weakly bound carrier added.", "O₂ is taken as no richer than at 1000 K and 1 bar, and all else is at 0 K. With the Fermi level less than 3.10 eV above the valence-band top its energy is below zero, so it would form until it had pushed the Fermi level back.", "The size correction reaches 1.8 eV, so the energy at a charge of +3 is less sure. Each charge's spin was chosen at a k-point that splits degenerate levels, and in PBEsol unless another came close there, so a higher one may be the true one. Only the nearest neighbours are listed, so longer bonds may be left out. In such a compound of Ta, HSE06's gap may be too wide as well as too narrow, and the levels' depths err with it. The edges' error also passes into the formation energies of charged states, and of those with a shallow or localised carrier."]}, "run_times": {"this_property": ["Our DFT code, r²SCAN single point (60 atoms, 16 k-points): 8 s on 16 vCPUs (AMD EPYC).", "Our DFT code, HSE06 single point with band energies (60 atoms, 9 k-points, bands at 1 k-point): 4.2 min on 32 vCPUs (Intel Xeon).", "Our DFT code, r²SCAN single point with band energies (60 atoms, 30 k-points, bands at 4 k-points): 17 s on 16 vCPUs (AMD EPYC).", "Our DFT code, r²SCAN DFPT Γ-point phonons, permittivity and Born charges with their ground state (60 atoms, 16 k-points, further k-points of its own for the field's response): 7.6 min on 16 vCPUs (Intel Xeon).", "pydefect, finite-size charge corrections, 16 runs: 2 to 3 s each on 4 vCPUs (AMD EPYC), summing to 34 s.", "Our DFT code, r²SCAN single point, 3 runs (120 atoms, 1 k-point): from 22 s to 5.3 min (spin-polarised, charged cell) on 4 vCPUs (Intel Xeon), summing to 8.1 min.", "Its runs, timed or not, include those on the perfect crystal, and any on an element, but not those behind its hull of competing phases."]}}